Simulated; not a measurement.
{"formula": "Y4PtAsTe2", "space_group": "P2/m", "property": "orbital make-up of the electronic states", "method": {"name": "r²SCAN+rVV10, with Löwdin's projections of the states", "program": "our DFT code", "known_error": "In our tests on 61 crystals, our DFT code and VASP agreed within 0.05 eV on a centre and 1 point on a share nine times in ten, but another choice of orbitals often changes a share by 10 to 60% of itself, and typically moves a centre by 0.1 eV, or by 0.3 for an early metal's d and 0.7 for a metal's p."}, "notes": ["Our DFT code projects the states on free atoms' orbitals, made orthogonal by Löwdin's method, and our own script averages over energy, so counts and shares are approximate.", "A shell's centre is the mean energy of the middle 80% of its filled states, over all its element's atoms, and its marks are the means around their 10% and 90% points. Its count includes its share of the bonds, so a formally empty shell has one too.", "Energies are from the Fermi level, and states are counted down to −12 eV, or −17 for Y 4d, As 4s, As 4p, Te 5s and Te 5p. A shell may have gaps between its marks, so its centre is a mean and needn't be a level. Weight in a distant band can pull a mark far out, and the centre too.", "Densities of states are of both spins, and are converged to about 5%, except beside narrow peaks and in dips. Those at the Fermi level are averaged over about 0.1 eV, so beside a steep edge they take in its tail.", "The rest of the states lies in shells that aren't named, such as most elements' outer s, or in no orbital, as between the atoms. Most metals' empty p shells aren't projected on, so their neighbours' counts and shares take in part of that weight.", "The d shell of Y is wide enough to take in part of the neighbours' states, so its weight in the filled states and at the Fermi level can be too high.", "These states are calculated without spin–orbit coupling, which would split Pt 5d and Te 5p."], "structure": {"cell": {"a": 7.34, "b": 4.16, "c": 7.459, "beta": 109.2}, "sites": [["Y", "2m", 0.2586, 0, 0.78], ["Y", "2n", 0.2291, 0.5, 0.2108], ["Pt", "1a", 0, 0, 0], ["As", "1e", 0.5, 0.5, 0], ["Te", "1f", 0, 0.5, 0.5], ["Te", "1g", 0.5, 0, 0.5]], "relaxed_in": "r²SCAN+rVV10", "starting_structure": "a calculated one from the Alexandria database"}, "values": {"filled_shells": {"Y 4d": {"electrons_per_atom": 2.0, "centre_eV": null, "lower_mark_eV": null, "upper_mark_eV": -0.2}, "Pt 5d": {"electrons_per_atom": 9.0, "centre_eV": -3.65, "lower_mark_eV": -4.2, "upper_mark_eV": -2.9}, "As 4s": {"electrons_per_atom": 1.5, "centre_eV": -11.08, "lower_mark_eV": -11.2, "upper_mark_eV": -10.7}, "As 4p": {"electrons_per_atom": 4.0, "centre_eV": -2.95, "lower_mark_eV": -4.4, "upper_mark_eV": -2.2}, "Te 5s": {"electrons_per_atom": 1.7, "centre_eV": -12.14, "lower_mark_eV": -12.5, "upper_mark_eV": -11.3}, "Te 5p": {"electrons_per_atom": 4.6, "centre_eV": -3.73, "lower_mark_eV": -5.1, "upper_mark_eV": -2.4}}, "states_at_the_fermi_level_per_eV_per_atom": 0.58, "mean_states_per_eV_per_atom_in_ranges_from_the_fermi_level": {"−1.5 to 0 eV": 0.25, "−0.3 to 0 eV": 0.73, "0 to 0.3 eV": 0.5, "0 to 1.5 eV": 0.47}, "shares_at_the_fermi_level_percent": {"Y 4d": 75, "Te 5p": 4, "Pt 5d": 2, "As 4p": 2, "the rest": 16}, "states_at_the_fermi_level_per_eV_per_atom_of_its_element": {"Y 4d": 0.87, "Pt 5d": 0.11, "As 4s": 0.005, "As 4p": 0.1, "Te 5s": 0.01, "Te 5p": 0.1}}, "ground_state": {"method": "r²SCAN+rVV10", "program": "our DFT code", "energy_above_hull_meV_per_atom": 64, "magnetic_order": "none"}, "notes_on_the_results": {"notes": ["Part of Y 4d lies far down, among the s bands, which pull its lower mark down to −7.5 eV, and can pull its centre too, which comes out at −2.90 eV, so neither is given as a value.", "Within 1.5 eV of the Fermi level the density of states, per eV and atom and averaged over about 0.1 eV, is highest (0.75) at −0.20 eV. It stays above half of that from −0.47 to +0.62 eV. Unaveraged, it is under 0.002, as in a gap or a very light band, from about −1.52 to −1.07 eV."]}, "run_times": {"this_property": ["Our DFT code, r²SCAN+rVV10 single point with density of states (8 atoms, 225 k-points, 1,600-point k-mesh for the density of states): 48 s on 16 vCPUs (AMD EPYC)."]}}